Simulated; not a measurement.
{"series": "Ions by the loss of OiPr from In(OiPr)X, in the gas", "what_changes": "the ligand X", "about": "These values are gathered from the members' own records, and the series may have further members that aren't given here. A pair of members is compared in the methods that have both. The methods disagree on it if two put it in opposite orders, each by more than any stated margin, and it's otherwise too close to tell if one is within that margin. Signs are counted likewise. A percentage is null where the mean size is within the margin. Agreement between methods doesn't show that they're right.", "quantities": [{"quantity": "the threshold at 0 K of dissociative attachment, with the electron on what is lost, in eV", "methods_and_checks": ["A threshold is the least energy that an electron has to bring for the parts at rest, with no barrier or resonance calculated, and a negative one means that the step gives out energy. Single points in PySCF, in a triple-zeta basis with diffuse functions (quadruple zeta for CCSD(T)), on ωB97X-D3(BJ) structures, with a shared spin–orbit shift and, unless the value is vertical, zero-point energy. A member may never have been made. Each ion has the lowest form that any start reached. Other isomers weren't searched for, and may lie lower. Thresholds of attachment aren't checked against measurements."], "members": [{"member": "e⁻ + InH(OiPr) → InH + OiPr⁻ (X = H)", "ωB97M-V": 0.14, "PBE0-D3(BJ)": 0.22, "r²SCAN-D4": 0.31, "B2GP-PLYP-D3(BJ)": 0.18, "CCSD(T)": 0.11}, {"member": "e⁻ + InMe(OiPr) → InMe + OiPr⁻ (X = Me)", "ωB97M-V": 0.17, "PBE0-D3(BJ)": 0.24, "r²SCAN-D4": 0.33, "B2GP-PLYP-D3(BJ)": 0.18, "CCSD(T)": 0.14}, {"member": "e⁻ + InCl(OiPr) → InCl + OiPr⁻ (X = Cl)", "ωB97M-V": -0.61, "PBE0-D3(BJ)": -0.53, "r²SCAN-D4": -0.45, "B2GP-PLYP-D3(BJ)": -0.62, "CCSD(T)": -0.65}, {"member": "e⁻ + In(OiPr)2 → In(OiPr) + OiPr⁻ (X = OiPr, isopropoxo)", "ωB97M-V": -0.5, "PBE0-D3(BJ)": -0.42, "r²SCAN-D4": -0.32, "B2GP-PLYP-D3(BJ)": -0.53}], "agreement": {"margin": 0.05, "all methods": {"on_each_member's_sign": {"agree": 4, "disagree": 0}, "on_each_pair's_order": {"agree": 5, "disagree": 0, "too_close_to_tell": 1}}, "PBE0-D3(BJ) against ωB97M-V": {"on_each_member's_sign": {"agree": 4, "disagree": 0}, "on_each_pair's_order": {"agree": 5, "disagree": 0, "too_close_to_tell": 1}, "mean_difference": 0.0775, "mean_absolute_difference_as_percent_of_the_mean_size": 21.8, "mean_absolute_difference_in_changes_between_members_as_percent_of_their_mean_size": 1.0}, "r²SCAN-D4 against ωB97M-V": {"on_each_member's_sign": {"agree": 4, "disagree": 0}, "on_each_pair's_order": {"agree": 5, "disagree": 0, "too_close_to_tell": 1}, "mean_difference": 0.167, "mean_absolute_difference_as_percent_of_the_mean_size": 47.2, "mean_absolute_difference_in_changes_between_members_as_percent_of_their_mean_size": 2.3}, "B2GP-PLYP-D3(BJ) against ωB97M-V": {"on_each_member's_sign": {"agree": 4, "disagree": 0}, "on_each_pair's_order": {"agree": 5, "disagree": 0, "too_close_to_tell": 1}, "mean_difference": 0.0025, "mean_absolute_difference_as_percent_of_the_mean_size": 6.3, "mean_absolute_difference_in_changes_between_members_as_percent_of_their_mean_size": 7.7}, "CCSD(T) against ωB97M-V": {"on_each_member's_sign": {"agree": 3, "disagree": 0}, "on_each_pair's_order": {"agree": 2, "disagree": 0, "too_close_to_tell": 1}, "mean_difference": -0.0333, "mean_absolute_difference_as_percent_of_the_mean_size": 10.9, "mean_absolute_difference_in_changes_between_members_as_percent_of_their_mean_size": 1.3}}}, {"quantity": "the threshold at 0 K of dissociative ionisation, in eV", "methods_and_checks": ["A threshold is the least energy that an electron has to bring for the parts at rest, with no barrier or resonance calculated, and a negative one means that the step gives out energy. Single points in PySCF, in a triple-zeta basis with diffuse functions (quadruple zeta for CCSD(T)), on ωB97X-D3(BJ) structures, with a shared spin–orbit shift and, unless the value is vertical, zero-point energy. A member may never have been made. Each ion has the lowest form that any start reached. Other isomers weren't searched for, and may lie lower. The check that follows covers only the members that are marked as within it. On 16 measured thresholds of dissociative ionisation (of halomethanes, three hydrides and three carbonyls), ωB97M-V is off by a mean of 0.25 eV (2.1%), which passes the limit of 3% that was set beforehand, as do its trends."], "members": [{"member": "e⁻ + InH(OiPr) → InH⁺ + OiPr + 2 e⁻ (X = H)", "ωB97M-V": 9.89, "PBE0-D3(BJ)": 9.77, "r²SCAN-D4": 9.86, "B2GP-PLYP-D3(BJ)": 9.9, "CCSD(T)": 9.97}, {"member": "e⁻ + InMe(OiPr) → InMe⁺ + OiPr + 2 e⁻ (X = Me)", "ωB97M-V": 9.3, "PBE0-D3(BJ)": 9.16, "r²SCAN-D4": 9.25, "B2GP-PLYP-D3(BJ)": 9.28, "CCSD(T)": 9.39}, {"member": "e⁻ + In(OiPr)2 → In(OiPr)⁺ + OiPr + 2 e⁻ (X = OiPr, isopropoxo)", "ωB97M-V": 9.41, "PBE0-D3(BJ)": 9.27, "r²SCAN-D4": 9.46, "B2GP-PLYP-D3(BJ)": 9.52}], "agreement": {"margin": 0.05, "all methods": {"on_each_member's_sign": {"agree": 3, "disagree": 0}, "on_each_pair's_order": {"agree": 3, "disagree": 0}}, "PBE0-D3(BJ) against ωB97M-V": {"on_each_member's_sign": {"agree": 3, "disagree": 0}, "on_each_pair's_order": {"agree": 3, "disagree": 0}, "mean_difference": -0.133, "mean_absolute_difference_as_percent_of_the_mean_size": 1.4, "mean_absolute_difference_in_changes_between_members_as_percent_of_their_mean_size": 3.4}, "r²SCAN-D4 against ωB97M-V": {"on_each_member's_sign": {"agree": 3, "disagree": 0}, "on_each_pair's_order": {"agree": 3, "disagree": 0}, "mean_difference": -0.01, "mean_absolute_difference_as_percent_of_the_mean_size": 0.5, "mean_absolute_difference_in_changes_between_members_as_percent_of_their_mean_size": 16.9}, "B2GP-PLYP-D3(BJ) against ωB97M-V": {"on_each_member's_sign": {"agree": 3, "disagree": 0}, "on_each_pair's_order": {"agree": 3, "disagree": 0}, "mean_difference": 0.0333, "mean_absolute_difference_as_percent_of_the_mean_size": 0.5, "mean_absolute_difference_in_changes_between_members_as_percent_of_their_mean_size": 22.0}, "CCSD(T) against ωB97M-V": {"on_each_member's_sign": {"agree": 2, "disagree": 0}, "on_each_pair's_order": {"agree": 1, "disagree": 0}, "mean_difference": 0.085, "mean_absolute_difference_as_percent_of_the_mean_size": 0.9, "mean_absolute_difference_in_changes_between_members_as_percent_of_their_mean_size": 1.7}}}, {"quantity": "the threshold at 0 K of dissociative attachment, with the electron on what remains, in eV", "methods_and_checks": ["A threshold is the least energy that an electron has to bring for the parts at rest, with no barrier or resonance calculated, and a negative one means that the step gives out energy. Single points in PySCF, in a triple-zeta basis with diffuse functions (quadruple zeta for CCSD(T)), on ωB97X-D3(BJ) structures, with a shared spin–orbit shift and, unless the value is vertical, zero-point energy. A member may never have been made. Each ion has the lowest form that any start reached. Other isomers weren't searched for, and may lie lower. Thresholds of attachment aren't checked against measurements."], "members": [{"member": "e⁻ + InH(OiPr) → InH⁻ + OiPr (X = H)", "ωB97M-V": 1.61, "PBE0-D3(BJ)": 1.47, "r²SCAN-D4": 1.53, "B2GP-PLYP-D3(BJ)": 1.71, "CCSD(T)": 1.65}, {"member": "e⁻ + InMe(OiPr) → InMe⁻ + OiPr (X = Me)", "ωB97M-V": 1.79, "PBE0-D3(BJ)": 1.65, "r²SCAN-D4": 1.7, "B2GP-PLYP-D3(BJ)": 1.85, "CCSD(T)": 1.82}, {"member": "e⁻ + In(OiPr)2 → In(OiPr)⁻ + OiPr (X = OiPr, isopropoxo)", "ωB97M-V": 1.05, "PBE0-D3(BJ)": 0.93, "r²SCAN-D4": 1.01, "B2GP-PLYP-D3(BJ)": 1.1}], "agreement": {"margin": 0.05, "all methods": {"on_each_member's_sign": {"agree": 3, "disagree": 0}, "on_each_pair's_order": {"agree": 3, "disagree": 0}}, "PBE0-D3(BJ) against ωB97M-V": {"on_each_member's_sign": {"agree": 3, "disagree": 0}, "on_each_pair's_order": {"agree": 3, "disagree": 0}, "mean_difference": -0.133, "mean_absolute_difference_as_percent_of_the_mean_size": 9.0, "mean_absolute_difference_in_changes_between_members_as_percent_of_their_mean_size": 2.7}, "r²SCAN-D4 against ωB97M-V": {"on_each_member's_sign": {"agree": 3, "disagree": 0}, "on_each_pair's_order": {"agree": 3, "disagree": 0}, "mean_difference": -0.07, "mean_absolute_difference_as_percent_of_the_mean_size": 4.7, "mean_absolute_difference_in_changes_between_members_as_percent_of_their_mean_size": 6.8}, "B2GP-PLYP-D3(BJ) against ωB97M-V": {"on_each_member's_sign": {"agree": 3, "disagree": 0}, "on_each_pair's_order": {"agree": 3, "disagree": 0}, "mean_difference": 0.07, "mean_absolute_difference_as_percent_of_the_mean_size": 4.7, "mean_absolute_difference_in_changes_between_members_as_percent_of_their_mean_size": 6.8}, "CCSD(T) against ωB97M-V": {"on_each_member's_sign": {"agree": 2, "disagree": 0}, "on_each_pair's_order": {"agree": 1, "disagree": 0}, "mean_difference": 0.035, "mean_absolute_difference_as_percent_of_the_mean_size": 2.1, "mean_absolute_difference_in_changes_between_members_as_percent_of_their_mean_size": 5.6}}}]}